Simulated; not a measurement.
{"material": "AuSn₄ with Zn on 3 of 16 Sn sites", "family": "alloyed compounds of solder joints and wire bonds", "design": {"compound": "AuSn4", "pad_additive": "none", "pad_percent": 30, "solder_additive": "Zn", "solder_percent": 20}, "formula": "Au4Sn13Zn3", "started_from": "a measured structure of the plain compound (Journal of the Less Common Metals, 1984; Crystallography Open Database 1510307)", "space_group_of_that_start": "Aea2", "method": "r²SCAN, at 0 K, with the cell and atoms relaxed and without spin–orbit coupling", "check_against_measurements": {"summary": "For plain compounds the change of volume passed its check against diffraction, where differences between two missed by 1.6 percentage points (root mean square, 106 crystals), or 2.1 for those of Fe and Co (19). So did an additive's effect on it in alloys without Fe or Co, missing by 0.8 in 10 series. The heat was compared with calorimetry on 52 crystals, and on 11 additions, whose effects it missed by 3.7 kJ for each mole of atoms, against a bar of 2.5, and the energy above rivals is unchecked.", "properties": {"change of volume": {"bar": "missed, with an error in an additive's effect of 1.01 percentage points in alloys with Fe or Co, the only ones that missed, against a bar of 1 and 1.7 for predicting no change", "least_change_taken_as_resolved": "2.2 percentage points"}, "heat of reaction": {"bar": "missed, with an error in a change of 11 kJ for each mole of atoms, against a bar of 8 and 27 for predicting no change", "least_change_taken_as_resolved": "11.1 kJ/mol of atoms"}}}, "warnings": "The compound is in the lowest of the ordered structures that were tried, which isn't always the one that is known, and it may form only when hot or under pressure. Most measured compounds of Cu, Ni, Fe and Co give out more heat than is calculated, so a positive heat needn't mean that one doesn't form. The rivals are the elements and a list of binary compounds, calculated in the same way, with no solid solutions or ternary compounds. Phonons aren't tested.", "volume_change_on_forming_from_the_solid_elements_percent": 3.5, "heat_of_formation_kJ_per_mole_of_atoms": -6.19, "energy_above_its_rivals_kJ_per_mole_of_atoms": 4.71, "rivals_lowest_mixture_by_shares_of_the_atoms": {"Sn": 0.35, "AuSn2": 0.45, "AuZn3": 0.2}, "largest_move_of_an_atom_on_relaxing_angstrom": 1.48, "largest_strain_of_the_cells_shape_percent": 1.3, "passes_the_test_of_stability": false, "test_of_stability": "On relaxing, no atom moves by over 0.6 Å and the cell's shape strains by at most 12%. The crystal also lies at most 5 kJ for each mole of atoms above its rivals, or, if the compound without additives already lies above its own rivals, at most 5 kJ more than that.", "volume_cubic_angstrom_per_atom": 24.414, "density_g_per_cm3": 8.595, "structure_before_relaxing": {"cell_angstrom": [[6.6601, 0.0, 0.0], [3.1505, 8.5997, 0.0], [3.1505, -1.1482, 8.5227]], "symbols": ["Au", "Au", "Sn", "Sn", "Sn", "Sn", "Sn", "Sn", "Zn", "Sn", "Au", "Au", "Sn", "Sn", "Sn", "Sn", "Sn", "Zn", "Sn", "Zn"], "fractional_positions": [[0.0, 0.0, 0.0], [0.0, 0.5, -0.0], [0.2416, 0.1913, 0.0274], [0.2416, 0.6879, 0.8518], [0.2416, 0.5274, 0.1913], [0.2416, 0.3518, 0.6879], [0.7182, 0.48695, 0.31815], [0.7182, 0.65395, 0.82275], [0.7182, 0.31815, 0.98695], [0.7182, 0.82275, 0.15395], [-0.0, 0.5, 0.5], [0.0, -0.0, 0.5], [0.2416, 0.6913, 0.5274], [0.2416, 0.1879, 0.3518], [0.2416, 0.0274, 0.6913], [0.2416, 0.8518, 0.1879], [0.7182, 0.98695, 0.81815], [0.7182, 0.15395, 0.32275], [0.7182, 0.81815, 0.48695], [0.7182, 0.32275, 0.65395]]}, "structure_after_relaxing": {"cell_angstrom": [[6.7267, 0.0198, -0.0515], [3.2026, 8.6021, -0.0101], [3.1157, -1.1363, 8.422]], "symbols": ["Au", "Au", "Sn", "Sn", "Sn", "Sn", "Sn", "Sn", "Zn", "Sn", "Au", "Au", "Sn", "Sn", "Sn", "Sn", "Sn", "Zn", "Sn", "Zn"], "fractional_positions": [[-0.01208, 0.01107, 0.01044], [-0.01678, 0.50306, 0.00615], [0.24645, 0.19055, 0.02582], [0.23052, 0.6924, 0.86056], [0.25848, 0.51032, 0.18888], [0.26943, 0.35234, 0.67755], [0.68456, 0.5177, 0.32995], [0.71328, 0.49361, 0.82147], [0.72252, 0.31553, 1.08305], [0.72256, 0.82525, 0.14392], [-0.02161, 0.49874, 0.50267], [-0.01425, 0.00993, 0.49299], [0.2049, 0.69875, 0.54072], [0.27389, 0.18177, 0.35386], [0.25853, 0.02311, 0.68485], [0.2497, 0.84825, 0.18734], [0.71956, 1.1432, 0.82034], [0.72774, 0.13249, 0.31708], [0.72984, 0.82216, 0.48073], [0.73108, 0.31011, 0.55201]]}, "additives_sites": "One ordered arrangement, the lowest that the learned potential PET-MAD found on relaxing candidates. It also gave the starting volume.", "unused_percentage": "Where the design's additive is \"none\", nothing is added, and the percentage beside it has no effect.", "run_times": ["search of arrangements with the learned potential PET-MAD (20 atoms): 54 s on 16 vCPUs (Intel Xeon).", "r²SCAN relaxation of the cell, 2 runs (20 atoms): 1,038 to 1,294 s each on 16 vCPUs (AMD EPYC).", "r²SCAN bands in the DFT code (20 atoms): 171 s on 16 vCPUs (Intel Xeon)."]}